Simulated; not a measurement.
{"formula": "La3Mg2Pd4", "space_group": "C2/m", "property": "relaxed structure and formation energy", "method": {"name": "r²SCAN", "program": "dft", "known_error": "On alloys and other crystals with few anions or none in our tests, it missed measured formation enthalpies by 0.05 eV per atom and volumes by 1.5% on average. Its competing phases and elements may have used any of our builds. Put on one zero, their energies agreed within 0.13 meV per atom in nine of ten, but about one magnetic run in fifty ended in another state."}, "notes": ["A learned potential took the relaxation's first steps, and DFT finished it. No distortion of lower symmetry was looked for, except any that an order of spins or orbitals brings, so the crystal may be unstable against one.", "The hull is built from a list of measured and predicted phases of these elements, in the same method. Most of those were relaxed by a learned potential and then loosely by DFT, which in a few left the potential's cell as it was.", "In our tests the cohesive energies of 22 transition metals missed by 0.4 eV per atom on average, and a compound carries its elements' errors in proportion.", "The states at the Fermi level are averaged over about 0.1 eV.", "A label such as La1 counts that element's sites, in the structure's order.", "The formation energy is relative to double hcp La, hcp Mg and fcc Pd (ferromagnetic in r²SCAN, unlike the real metal; the moments lower that metal by about 10 meV per Pd atom).", "Our list of phases has no other structure of this formula, so none was compared."], "structure": {"cell": {"a": 10.404, "b": 4.458, "c": 9.167, "beta": 95.64}, "sites": [["La", "2a", 0, 0, 0], ["La", "4i", 0.3751, 0, 0.6164], ["Mg", "4i", 0.3213, 0, 0.2082], ["Pd", "4i", 0.0861, 0, 0.6337], ["Pd", "4i", 0.2863, 0, 0.9103]], "relaxed_in": "r²SCAN", "before_relaxation": {"source": "a calculated one from the Alexandria database", "space_group": "C2/m", "cell": {"a": 10.475, "b": 4.43, "c": 9.256, "beta": 95.62}, "sites": [["La", "2a", 0, 0, 0], ["La", "4i", 0.3748, 0, 0.6167], ["Mg", "4i", 0.3223, 0, 0.2094], ["Pd", "4i", 0.0858, 0, 0.6322], ["Pd", "4i", 0.2892, 0, 0.9116]]}}, "values": {"formation_energy_eV_per_atom": -0.714, "energy_above_hull_meV_per_atom": 42, "cohesive_energy_eV_per_atom": 4.23, "band_gap_eV": 0.0, "states_at_fermi_level_per_eV_per_atom": 0.63, "unenhanced_sommerfeld_coefficient_mJ_per_K2_per_mol_of_atoms": 1.49, "density_g_per_cm3": 6.99, "volume_Å3_per_atom": 23.51, "magnetic_order": "none", "dimensions_of_bonding": 3, "is_polar": false, "nearest_neighbours_Å": {"Mg–Pd": 2.68, "La–Pd": 2.93}, "neighbours": {"La1": "8 Pd (2 at 3.17, 4 at 3.20 and 2 at 3.56 Å) and 6 Mg (4 at 3.57 and 2 at 3.68 Å)", "La2": "6 Pd at 2.93 to 3.25 Å, 4 Mg (1 at 3.40, 2 at 3.52 and 1 at 3.73 Å) and 3 La (1 at 3.52 and 2 at 3.90 Å)", "Mg": "5 Pd (2 at 2.68, 1 at 2.72 and 2 at 2.78 Å) and 7 La at 3.40 to 3.73 Å [distorted icosahedron]", "Pd1": "2 Mg at 2.78 Å, 2 Pd at 2.89 and 3.12 Å and 6 La at 3.03 to 3.56 Å", "Pd2": "3 Mg (2 at 2.68 and 1 at 2.72 Å), 3 Pd (2 at 2.91 and 1 at 3.12 Å) and 4 La (1 at 2.93, 1 at 3.17 and 2 at 3.20 Å)"}, "lowest_mixture_of_other_formulas": [{"formula": "La2MgPd2", "space_group": "P4/mbm", "share_of_atoms": 0.556, "formation_energy_eV_per_atom": -0.737, "structure_is_by_analogy": true}, {"formula": "LaPd", "space_group": "Cmcm", "share_of_atoms": 0.222, "formation_energy_eV_per_atom": -0.844, "structure_is_from": "the Materials Project"}, {"formula": "MgPd", "space_group": "Pm-3m", "share_of_atoms": 0.222, "formation_energy_eV_per_atom": -0.717, "structure_is_from": "the Materials Project"}], "energy_above_that_mixture_meV_per_atom": 42}, "notes_on_the_results": {"notes": ["The relaxed crystal is itself among the listed phases, one from Alexandria.", "No lower state came from starting with parallel or opposed spins."]}, "run_times": {"relaxation_and_ground_state": ["The learned potential PET-MAD, first guess at the structure, which DFT may not use (9 atoms): 15 s on 4 vCPUs (AMD EPYC).", "r²SCAN single point, 3 runs (9 atoms): from 14 s (160 k-points, light settings) to 24 s (50 k-points, spin-polarised) on 4 vCPUs (AMD EPYC), summing to 53 s.", "r²SCAN single point, 10 runs: from 11 s (9 atoms, 160 k-points, spin-polarised, light settings) to 27 s (18 atoms, 90 k-points, spin-polarised, light settings) on 16 vCPUs (AMD EPYC), summing to 2.7 min.", "r²SCAN relaxation (9 atoms, 200 k-points, 7 steps): 10 s on 16 vCPUs (AMD EPYC).", "r²SCAN single point with band energies (9 atoms, 243 k-points, bands at 324 k-points): 17 s on 16 vCPUs (AMD EPYC).", "Together these used 55 vCPU-minutes."]}}